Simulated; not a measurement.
{"material": "amorphous SiO₂/largely crystalline HfO₂ with an oxide layer of 50% Be and 50% V, at 10.9×10¹⁴ cations/cm²", "family": "thinner and thicker dipole layers between amorphous silica and largely crystalline hafnia", "design": {"dopant": "V", "codopant": "Be", "share": 50, "cations": 12}, "added_cations_1e14_per_cm2": {"Be": 5.44, "V": 5.44}, "method": "Learned potentials made this structure. NEP89 quenched the two films, and PET-MAD relaxed them, and then, with every mass set to 25 u, melted the middle of the stack at 5000 K, held it at 3200 K for 4.5 ps, cooled it to 1400 K in 9 ps and then to 100 K, and relaxed it. r²SCAN at 500 eV (PAW, Γ point, dipole correction) then relaxed it for up to 12 steps, towards 0.12 eV/Å. Atoms tagged 0 stayed where the potentials put them, and those tagged 2 moved as one body. The undoped stacks' and crystalline oxides' values were calculated beforehand in the DFT code, with the same PAW files. A threshold shift is the vacuum step of a blank, which is the same stack with a layer of HfO₂, less this stack's. The blank's layer has as many cations as this one. What HSE06 adds to the blank is taken from a blank with eight. No cell was tested for whether bonds still join the silica to the hafnia.", "check_against_measurements": "At this dose the method failed its check. With La, Al and Y, mean shifts from the blank were 0.37 V off, where predicting no shift gives 0.29, though the three came out in the measured order. From the stack with no layer, which wasn't the check's zero, they were 0.20 V off. The measured values were interpolated or scaled from other doses, and the other elements and quantities are unchecked at this one. No measured shift was compared for Be. No measured shift was compared for V.", "limits": "There is no silicon channel, gate metal or fixed charge, and the layer was put at the interface by hand. The potentials have no explicit long-range electrostatics. PET-MAD's energies favour large dipoles more than r²SCAN's do, so it probably exaggerates differences between layers. The slab's free faces can set its gap. The melt's height is fixed by an assumed volume for each oxide, which the added thickness mostly repeats.", "note": "This is one small glass. Its step scatters from glass to glass by 0.6 to 1.2 V, depending on the layer, so only the mean of many is a prediction. A state's shares are as the DFT code divides it among the atoms, and another division would give other shares.", "zero_of_the_shifts": "The blank only adds HfO₂ to HfO₂, which should shift nothing, yet its vacuum step lies 0.41 ± 0.05 V from that of the stack with no layer, for an unknown cause. So the zero of these shifts is unsure by about that much, and those from the blank were mostly more negative than the measured ones. This layer's mean shift is negative from the blank and positive from the stack with no layer, so the calculation doesn't show which way it moves a threshold.", "threshold_shift_of_all_cells_V": {"mean": -0.042, "standard_error": 0.078, "cells": 124, "mean_from_the_stack_with_no_layer": 0.357}, "r2SCAN": {"vacuum_step_hafnia_less_silica_eV": -1.82, "slab_gap_eV": 2.014, "highest_filled_state_shares": {"O": 0.92, "Si": 0.02, "Hf": 0.01, "V": 0.03, "Be": 0.01}, "lowest_empty_state_shares": {"O": 0.26, "Si": 0.01, "Hf": 0.0, "V": 0.72, "Be": 0.0}, "threshold_shift_V": 1.12, "largest_force_left_eV_per_angstrom": 0.084, "dopants": {"Be": {"effective_coordination_number": 3.34, "oxygen_bond_angstrom": 1.596, "share_of_its_oxygens_on_Si": 0.35, "share_of_its_oxygens_on_Hf": 0.4}, "V": {"effective_coordination_number": 3.95, "oxygen_bond_angstrom": 1.723, "share_of_its_oxygens_on_Si": 0.26, "share_of_its_oxygens_on_Hf": 0.3}}, "Si_O_Si_bridges": 41, "oxygens_on_one_Si": 14, "O_O_bonds": 0}, "structure_from_the_learned_potentials": {"cell_angstrom": [10.5, 10.5, 30.0], "elements": "O O O O O O Si Si O Si Si O Si Si O O O Si O O O O O Si O Si O O O O O O Si O O Si Si Si O Si O O O O Si O O O Si O O Si Si Si O Si O O O Si O Si O O O Si O O O Si O O O Hf O Hf O O Hf O O O O O Hf Hf O O O O O O Hf O Hf O O O O Hf O O O O O O Hf Hf Hf Hf O O Hf O O O Hf Hf O O O Hf O O O Hf Hf Hf O Hf O O O Hf Hf O O Hf O O O O O Hf O V O O V O O O O O O O O Be Be O O O V Be Be O V V Be O O Be O O V O O", "tags": "010010110101110000001111100001100101110110010101000011100010001111111111211221122212122212112112111122211112121122222122212122222121121112112111111111111111111111111111111111111", "positions_angstrom": [[6.141, 8.973, 7.452], [0.472, 5.493, 11.27], [9.391, 1.949, 9.212], [10.166, 5.298, 6.406], [0.988, 7.797, 10.076], [6.963, 2.756, 8.565], [8.36, 3.216, 9.311], [8.423, 7.395, 12.852], [1.742, 6.793, 5.634], [4.146, 8.706, 10.635], [8.683, 5.002, 7.012], [8.952, 0.64, 11.319], [3.379, 2.148, 17.956], [0.328, 7.954, 14.324], [5.403, 3.307, 6.607], [3.148, 7.397, 7.811], [1.824, 9.548, 8.136], [3.17, 6.574, 6.406], [3.683, 3.306, 8.585], [4.172, 9.455, 9.202], [5.663, 8.799, 11.177], [10.34, 2.9, 12.025], [9.368, 7.594, 11.544], [3.537, 3.235, 10.265], [4.024, 7.092, 10.32], [0.199, 6.823, 6.157], [8.494, 9.266, 6.728], [4.538, 7.1, 5.678], [6.724, 8.22, 5.157], [1.643, 4.378, 13.242], [0.886, 0.436, 12.175], [7.877, 6.436, 6.791], [0.592, 8.653, 8.722], [1.98, 3.378, 10.679], [10.077, 9.801, 9.206], [9.035, 0.416, 9.707], [0.424, 7.119, 11.44], [5.906, 9.108, 12.734], [7.638, 0.006, 8.967], [7.277, 4.943, 11.528], [3.537, 1.748, 16.419], [3.407, 5.007, 6.658], [8.854, 4.558, 8.586], [0.001, 2.496, 20.625], [5.357, 8.448, 6.096], [6.233, 3.875, 12.212], [4.016, 9.436, 6.438], [1.402, 7.812, 18.816], [8.147, 7.855, 5.946], [7.968, 3.675, 6.327], [6.979, 1.038, 6.619], [7.304, 10.127, 7.44], [4.432, 1.305, 12.714], [4.978, 5.837, 10.013], [3.12, 0.755, 13.531], [4.506, 4.257, 7.574], [0.11, 7.644, 7.559], [5.345, 5.358, 8.487], [7.466, 8.692, 12.962], [3.329, 9.028, 7.886], [9.567, 7.525, 5.178], [6.842, 2.643, 6.955], [8.176, 3.829, 10.797], [9.341, 7.344, 14.183], [3.102, 9.411, 11.61], [10.082, 1.304, 12.327], [4.257, 4.591, 10.749], [8.703, 9.555, 16.117], [6.477, 5.988, 10.614], [0.979, 4.031, 11.779], [1.087, 7.564, 12.909], [4.136, 1.99, 11.225], [10.347, 3.526, 24.841], [3.22, 9.139, 19.271], [8.731, 8.013, 19.137], [10.345, 10.216, 23.316], [5.096, 9.098, 23.028], [6.857, 5.357, 21.17], [5.202, 7.075, 20.851], [5.095, 6.376, 22.829], [5.096, 3.846, 23.019], [6.843, 3.527, 24.838], [3.214, 2.471, 20.918], [8.595, 9.101, 23.023], [7.144, 9.34, 19.342], [6.845, 4.965, 23.309], [10.348, 6.332, 24.781], [10.343, 1.083, 24.792], [6.884, 0.33, 21.006], [1.594, 9.096, 23.024], [10.332, 5.155, 21.138], [3.352, 5.126, 21.029], [1.594, 7.624, 24.413], [5.158, 9.074, 19.911], [4.913, 1.189, 20.678], [8.596, 3.851, 23.027], [4.003, 0.829, 18.841], [8.527, 5.25, 19.153], [6.876, 3.38, 17.468], [2.061, 6.662, 17.05], [5.103, 1.125, 22.832], [8.595, 6.378, 22.826], [3.342, 8.772, 24.843], [7.052, 7.952, 20.977], [0.843, 7.544, 15.802], [3.282, 10.428, 21.209], [6.552, 4.351, 19.317], [1.595, 2.377, 24.417], [8.626, 6.61, 20.703], [5.095, 7.625, 24.415], [6.889, 0.751, 18.119], [10.467, 7.664, 21.017], [10.348, 4.963, 23.31], [3.346, 6.33, 24.785], [1.6, 6.373, 22.827], [10.344, 8.773, 24.84], [3.345, 10.21, 23.315], [10.42, 9.068, 19.615], [6.845, 6.333, 24.784], [6.846, 8.774, 24.841], [8.596, 1.131, 22.832], [1.664, 1.283, 20.655], [1.597, 3.844, 23.023], [1.524, 10.292, 19.256], [3.347, 3.524, 24.84], [3.346, 4.962, 23.31], [8.594, 7.628, 24.411], [5.097, 2.379, 24.414], [3.348, 1.082, 24.784], [8.788, 1.303, 20.77], [1.591, 1.124, 22.834], [7.334, 3.456, 14.586], [7.855, 5.862, 12.723], [6.846, 10.216, 23.316], [10.164, 4.055, 19.303], [10.405, 10.452, 21.244], [5.536, 3.083, 20.444], [8.596, 2.378, 24.418], [8.946, 0.017, 19.244], [8.06, 2.756, 19.606], [6.85, 1.084, 24.792], [5.95, 10.066, 15.527], [4.766, 2.478, 13.847], [1.628, 6.362, 20.588], [3.286, 7.035, 15.347], [9.737, 0.209, 15.4], [1.576, 2.327, 14.975], [0.313, 0.595, 16.616], [7.878, 2.056, 17.678], [5.529, 6.162, 19.103], [6.757, 7.587, 15.234], [3.976, 3.539, 18.572], [0.185, 9.604, 14.413], [9.803, 2.694, 17.836], [5.032, 5.262, 14.136], [1.747, 4.858, 16.134], [5.64, 0.237, 12.792], [2.251, 10.377, 12.434], [3.822, 3.75, 20.208], [5.315, 6.234, 16.516], [9.406, 1.368, 13.876], [9.9, 3.814, 14.958], [5.89, 3.792, 13.862], [8.752, 2.69, 14.798], [2.963, 1.578, 15.011], [1.761, 2.196, 18.446], [4.9, 6.821, 14.971], [1.07, 3.91, 14.859], [0.547, 1.833, 17.553], [4.962, 8.136, 13.64], [3.206, 7.708, 20.74], [5.218, 7.123, 17.795], [8.442, 1.646, 16.036], [3.701, 7.737, 17.864], [6.956, 8.98, 16.107], [1.203, 5.299, 18.851], [6.362, 8.393, 17.712]]}, "structure_after_r2SCAN": {"cell_angstrom": [10.5, 10.5, 30.0], "elements": "O O O O O O Si Si O Si Si O Si Si O O O Si O O O O O Si O Si O O O O O O Si O O Si Si Si O Si O O O O Si O O O Si O O Si Si Si O Si O O O Si O Si O O O Si O O O Si O O O Hf O Hf O O Hf O O O O O Hf Hf O O O O O O Hf O Hf O O O O Hf O O O O O O Hf Hf Hf Hf O O Hf O O O Hf Hf O O O Hf O O O Hf Hf Hf O Hf O O O Hf Hf O O Hf O O O O O Hf O V O O V O O O O O O O O Be Be O O O V Be Be O V V Be O O Be O O V O O", "tags": "010010110101110000001111100001100101110110010101000011100010001111111111211221122212122212112112111122211112121122222122212122222121121112112111111111111111111111111111111111111", "positions_angstrom": [[6.141, 8.973, 7.452], [0.605, 5.372, 11.135], [9.391, 1.949, 9.212], [10.166, 5.298, 6.406], [1.054, 7.765, 10.024], [6.963, 2.756, 8.565], [8.37, 3.21, 9.299], [8.556, 7.294, 12.806], [1.742, 6.793, 5.634], [4.231, 8.643, 10.597], [8.683, 5.002, 7.012], [8.994, 0.592, 11.307], [3.694, 2.023, 17.804], [0.533, 7.826, 14.219], [5.403, 3.307, 6.607], [3.148, 7.397, 7.811], [1.824, 9.548, 8.136], [3.17, 6.574, 6.406], [3.683, 3.306, 8.585], [4.172, 9.455, 9.202], [5.78, 8.72, 11.062], [10.405, 2.819, 11.977], [9.471, 7.417, 11.474], [3.612, 3.153, 10.248], [4.064, 7.034, 10.315], [0.199, 6.823, 6.157], [8.494, 9.266, 6.728], [4.538, 7.1, 5.678], [6.724, 8.22, 5.157], [1.734, 4.28, 13.165], [1.0, 0.366, 12.007], [7.877, 6.436, 6.791], [0.592, 8.653, 8.722], [2.061, 3.212, 10.668], [10.077, 9.801, 9.206], [9.038, 0.414, 9.692], [0.533, 6.989, 11.346], [6.065, 8.998, 12.619], [7.638, 0.006, 8.967], [7.342, 4.882, 11.532], [3.815, 1.629, 16.264], [3.407, 5.007, 6.658], [8.854, 4.558, 8.586], [0.363, 2.337, 20.481], [5.357, 8.448, 6.096], [6.333, 3.751, 12.171], [4.016, 9.436, 6.438], [1.73, 7.668, 18.634], [8.147, 7.855, 5.946], [7.968, 3.675, 6.327], [6.979, 1.038, 6.619], [7.304, 10.127, 7.44], [4.544, 1.167, 12.615], [5.012, 5.774, 10.032], [3.225, 0.648, 13.441], [4.506, 4.257, 7.574], [0.11, 7.644, 7.559], [5.345, 5.358, 8.487], [7.634, 8.623, 12.846], [3.329, 9.028, 7.886], [9.567, 7.525, 5.178], [6.842, 2.643, 6.955], [8.264, 3.804, 10.793], [9.514, 7.287, 14.108], [3.227, 9.317, 11.624], [10.198, 1.214, 12.242], [4.3, 4.518, 10.762], [8.987, 9.386, 15.975], [6.505, 5.914, 10.644], [1.061, 3.925, 11.711], [1.234, 7.396, 12.795], [4.26, 1.892, 11.151], [10.716, 3.376, 24.669], [3.579, 9.015, 19.088], [9.079, 7.871, 18.98], [10.714, 10.066, 23.143], [5.464, 8.948, 22.856], [7.223, 5.206, 21.009], [5.541, 6.947, 20.694], [5.464, 6.226, 22.657], [5.465, 3.696, 22.847], [7.212, 3.376, 24.666], [3.586, 2.324, 20.77], [8.964, 8.951, 22.85], [7.494, 9.192, 19.18], [7.214, 4.814, 23.137], [10.717, 6.182, 24.608], [10.712, 0.932, 24.62], [7.256, 0.165, 20.859], [1.963, 8.946, 22.852], [10.688, 5.002, 20.98], [3.724, 4.981, 20.862], [1.963, 7.474, 24.24], [5.51, 8.955, 19.747], [5.286, 1.032, 20.499], [8.965, 3.701, 22.854], [4.326, 0.702, 18.675], [8.892, 5.109, 18.997], [7.24, 3.25, 17.343], [2.347, 6.542, 16.9], [5.472, 0.975, 22.659], [8.964, 6.228, 22.654], [3.711, 8.622, 24.671], [7.4, 7.805, 20.812], [1.067, 7.386, 15.678], [3.65, 10.285, 21.039], [6.91, 4.226, 19.176], [1.964, 2.227, 24.245], [8.982, 6.471, 20.534], [5.464, 7.475, 24.243], [7.164, 0.638, 18.073], [10.828, 7.512, 20.842], [10.716, 4.812, 23.137], [3.715, 6.179, 24.612], [1.969, 6.223, 22.654], [10.712, 8.623, 24.667], [3.714, 10.06, 23.142], [10.771, 8.923, 19.444], [7.213, 6.182, 24.611], [7.214, 8.624, 24.669], [8.965, 0.981, 22.659], [2.036, 1.14, 20.495], [1.966, 3.694, 22.85], [1.876, 10.144, 19.101], [3.715, 3.373, 24.668], [3.715, 4.812, 23.138], [8.963, 7.478, 24.239], [5.466, 2.228, 24.241], [3.717, 0.931, 24.612], [9.156, 1.148, 20.609], [1.96, 0.974, 22.662], [7.503, 3.186, 14.482], [7.934, 5.779, 12.732], [7.214, 10.066, 23.144], [10.52, 3.904, 19.171], [10.761, 10.291, 21.074], [5.89, 2.929, 20.252], [8.965, 2.228, 24.246], [9.305, -0.111, 19.062], [8.412, 2.637, 19.508], [7.219, 0.934, 24.62], [6.23, 9.862, 15.376], [4.881, 2.323, 13.769], [1.993, 6.217, 20.425], [3.524, 6.941, 15.228], [10.034, 0.058, 15.307], [1.766, 2.215, 14.913], [0.611, 0.404, 16.538], [8.199, 1.907, 17.603], [5.889, 6.041, 18.952], [7.006, 7.373, 15.063], [4.289, 3.411, 18.411], [0.483, 9.479, 14.283], [10.122, 2.517, 17.726], [5.202, 5.076, 14.082], [1.947, 4.743, 16.02], [5.758, 0.114, 12.713], [2.338, 10.295, 12.37], [4.174, 3.6, 20.04], [5.57, 6.084, 16.384], [9.623, 1.213, 13.822], [10.054, 3.676, 14.904], [6.042, 3.593, 13.819], [8.956, 2.509, 14.733], [3.162, 1.488, 14.894], [2.083, 2.051, 18.314], [5.134, 6.67, 14.843], [1.22, 3.79, 14.785], [0.868, 1.671, 17.427], [5.174, 7.956, 13.5], [3.549, 7.577, 20.559], [5.544, 6.98, 17.654], [8.732, 1.458, 15.975], [4.043, 7.599, 17.714], [7.257, 8.774, 15.917], [1.559, 5.141, 18.722], [6.704, 8.249, 17.548]]}, "run_times": ["melt and quench of 2 cells with the learned potential PET-MAD, 64 runs (177 atoms): 2,160 to 5,797 s each on 4 vCPUs (AMD EPYC, Intel Xeon).", "r²SCAN relaxation, 128 runs (177 atoms): 133 to 955 s each on 16 vCPUs (AMD EPYC, Intel Xeon).", "HSE06 single point, 4 runs (177 atoms): 702 to 1,275 s each on 16 vCPUs (AMD EPYC, Intel Xeon)."]}